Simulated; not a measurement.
{"formula": "SrPtCd", "space_group": "Pnma", "property": "relaxed structure and formation energy", "method": {"name": "r²SCAN", "program": "our DFT code", "known_error": "On alloys and other crystals with few anions or none in our tests, it missed measured formation enthalpies by 0.05 eV per atom and volumes by 1.5% on average. Its competing phases and elements may have used one too. Put on one zero, their energies agreed within 0.13 meV per atom in nine of ten, but about one magnetic run in fifty ended in another state."}, "notes": ["A learned potential took the relaxation's first steps, and DFT finished it. No distortion of lower symmetry was looked for, except any that an order of spins or orbitals brings, so the crystal may be unstable against one.", "The values with spin–orbit coupling rest on a further run, with no atom moved. All the others leave it out. In our tests on six compounds, our DFT code and VASP differed by 0.01 eV per atom on average in the coupling's effect on the formation energy.", "The hull is built from a list of measured and predicted phases of these elements, in the same method. Most of those were relaxed by a learned potential and then loosely by DFT, which in a few left the potential's cell as it was.", "In our tests the cohesive energies of 22 transition metals missed by 0.4 eV per atom on average, and a compound carries its elements' errors in proportion.", "The states at the Fermi level are averaged over about 0.1 eV.", "The formation energy is relative to fcc Sr (ferromagnetic in r²SCAN, unlike the real metal; the moments lower it by about 8 meV per atom), fcc Pt and hcp Cd.", "Our list of phases has no other structure of this formula, so none was compared."], "structure": {"cell": {"a": 7.545, "b": 4.483, "c": 8.608}, "sites": [["Sr", "4c", 0.0287, 0.25, 0.1812], ["Pt", "4c", 0.2711, 0.25, 0.8782], ["Cd", "4c", 0.1444, 0.25, 0.5664]], "relaxed_in": "r²SCAN", "before_relaxation": {"source": "a measured one from the Crystallography Open Database", "space_group": "Pnma", "cell": {"a": 7.575, "b": 4.477, "c": 8.638}, "sites": [["Sr", "4c", 0.0288, 0.25, 0.1809], ["Pt", "4c", 0.2702, 0.25, 0.8772], ["Cd", "4c", 0.1435, 0.25, 0.5655]]}}, "values": {"formation_energy_eV_per_atom": -0.753, "energy_above_hull_meV_per_atom": 0, "cohesive_energy_eV_per_atom": 3.6, "band_gap_eV": 0.0, "states_at_fermi_level_per_eV_per_atom": 0.34, "unenhanced_sommerfeld_coefficient_mJ_per_K2_per_mol_of_atoms": 0.8, "density_g_per_cm3": 9.01, "volume_Å3_per_atom": 24.26, "magnetic_order": "none", "formation_energy_with_spin_orbit_eV_per_atom": -0.713, "band_gap_with_spin_orbit_eV": 0.0, "states_at_fermi_level_with_spin_orbit_per_eV_per_atom": 0.35, "dimensions_of_bonding": 3, "is_polar": false, "nearest_neighbours_Å": {"Pt–Cd": 2.84, "Sr–Pt": 3.19}, "neighbours": {"Sr": "5 Pt (3 at 3.19 and 2 at 3.23 Å), 6 Cd at 3.38 to 3.60 Å and 4 Sr (2 at 3.87 and 2 at 3.95 Å)", "Pt": "4 Cd (2 at 2.84, 1 at 2.85 and 1 at 2.86 Å) and 5 Sr (3 at 3.19 and 2 at 3.23 Å)", "Cd": "4 Pt (2 at 2.84, 1 at 2.85 and 1 at 2.86 Å), 2 Cd at 3.33 Å and 6 Sr at 3.38 to 3.60 Å [distorted cuboctahedron]"}, "lowest_mixture_of_other_formulas": [{"formula": "Sr2Pt2Cd", "space_group": "Immm", "share_of_atoms": 0.556, "formation_energy_eV_per_atom": -0.811, "structure_is_from": "the Materials Project"}, {"formula": "SrPtCd2", "space_group": "Cmcm", "share_of_atoms": 0.444, "formation_energy_eV_per_atom": -0.608, "structure_is_by_analogy": true}], "energy_above_that_mixture_meV_per_atom": -32}, "measured": ["Measured at 298 K: a = 7.575 Å, b = 4.477 Å and c = 8.638 Å (Gulo and Köhler, Acta Crystallographica E, 2014; COD 2240266). The relaxed volume is 0.6% smaller. In the measured cell, the relaxed fractional coordinates put every atom within 0.02 Å of its measured place.", "Measured: volume 24.41 Å³/atom (298 K, diffraction)."], "notes_on_the_results": {"notes": ["The relaxed crystal is itself among the listed phases, one from the Materials Project, and the Materials Project or the COD lists a sample in its space group.", "No lower state came from starting with parallel spins."]}, "run_times": {"relaxation_and_ground_state": ["Our DFT code, r²SCAN single point, 4 runs (12 atoms): from 17 s (108 k-points, light settings) to 30 s (108 k-points, spin-polarised, light settings) on 4 vCPUs (AMD EPYC), summing to 99 s.", "Our DFT code, r²SCAN single point (12 atoms, 320 k-points): 18 s on 16 vCPUs (AMD EPYC).", "Our DFT code, r²SCAN relaxation (12 atoms, 144 k-points, 4 steps): 21 s on 16 vCPUs (AMD EPYC).", "Our DFT code, r²SCAN single point with band energies (12 atoms, 168 k-points, bands at 170 k-points): 20 s on 16 vCPUs (AMD EPYC).", "Our DFT code, r²SCAN single point with density of states (12 atoms, 72 k-points, 576-point k-mesh for the density of states): 16 s on 16 vCPUs (AMD EPYC).", "Our DFT code, r²SCAN+SOC single point with density of states (12 atoms, 72 k-points, 576-point k-mesh for the density of states): 58 s on 16 vCPUs (AMD EPYC).", "Together these used 42 vCPU-minutes."]}}